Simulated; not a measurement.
{"formula": "LiLa4RhO8", "space_group": "Cmmm", "property": "effective masses", "method": {"name": "r²SCAN without spin–orbit coupling or phonons, as the bare bands' conductivity masses, averaged over each edge's carriers at 300 K", "program": "The DFT code and BoltzTraP2 26.3.1"}, "notes": ["A carrier's mass is the harmonic mean over directions.", "The distance to the next band is the least at one k-point, among the states within 0.1 eV of the edge.", "The masses are averaged over magnetic domains.", "The moments are held in their order, which a real crystal may have lost at 300 K. Another order, even of nearly the same energy, can halve or double a heavy mass.", "Values are capped at 50 mₑ. A heavier mass is only rough, and the interpolation's noise can make it far too light.", "The remaining notes are on the crystal's structure and ground state.", "r²SCAN can choose the wrong magnetic order, or give one to a crystal that really has none."], "caution": "Some of these results are doubtful; see the notes after them.", "values": {"electron_mass_mₑ": "over 50", "electron_masses_by_direction_mₑ": {"along c": "over 50", "along a": "over 50", "along b": "over 50"}, "electron_density_of_states_mass_mₑ": 19, "effective_density_of_conduction_states_at_300_K_per_cm3": 2.1e+21, "distance_to_the_next_conduction_band_of_its_spin_eV": 0.19, "hole_mass_mₑ": 23, "hole_masses_by_direction_mₑ": {"along b": 13, "along a": 27, "along c": "over 50"}, "hole_density_of_states_mass_mₑ": 14, "effective_density_of_valence_states_at_300_K_per_cm3": 1.2e+21, "distance_to_the_next_valence_band_of_its_spin_eV": 0.53}, "structure": {"cell": {"a": 5.746, "b": 12.536, "c": 5.697}, "sites": [["Li", "2a", 0, 0, 0], ["La", "4i", 0, 0.3517, 0], ["La", "4j", 0, 0.1503, 0.5], ["Rh", "2c", 0.5, 0, 0.5], ["O", "8m", 0.25, 0.25, 0.2477], ["O", "8o", 0.2548, 0, 0.2592]], "relaxed_in": "r²SCAN", "starting_structure": "a calculated one, made by putting other elements into a structure from the Materials Project or the Crystallography Open Database and relaxing it with the learned potential PET-OMat"}, "ground_state": {"method": "r²SCAN", "program": "dft", "energy_above_hull_meV_per_atom": 17, "magnetic_order": "antiferromagnetic"}, "notes_on_the_results": {"notes": ["Electrons: 53 mₑ along c, 54 along a and 200 along b, with a harmonic mean of 71. Their density-of-states mass, with all bands and valleys, is 19.4 mₑ. At the edge's own wavevector, the next band of its spin lies 0.21 eV higher. Among the states within 0.1 eV of the edge, that vertical distance falls to about 0.19 eV.", "Holes: 12.8 mₑ along b, 26.9 along a and 72 along c, with a harmonic mean of 23.3. Their density-of-states mass, with all bands and valleys, is 13.5 mₑ. At the edge's own wavevector, the next band of its spin lies 0.54 eV lower. Among the states within 0.1 eV of the edge, that vertical distance falls to about 0.53 eV.", "The gap of these bands, 0.52 eV, is well under HSE06's, 1.84, but HSE06 can overstate the gaps of such compounds, so either may be the nearer.", "The real crystal may be a metal, without these band edges.", "The magnetic cell is twice as large as the crystal's primitive cell. That folds the bands, so the next band can be the same one, brought from another wavevector.", "The remaining notes are on the crystal's structure and ground state.", "The crystal lies 17 meV per atom above another structure of this formula, one built by analogy with a form of LiLa₄NiO₈, in space group Cmmm too but with its atoms arranged differently.", "Without a U, the gap in r²SCAN of a compound with moments on an open d shell can be several times too narrow.", "The ground state leaves out spin–orbit coupling, which is strong on Rh, and can change or remove the moments, and with them the order and any gap."], "on_the_method": {"known_error": "We have no test on magnets or on bands as narrow as its electrons' and holes', whose masses depend strongly on the functional, and whose real carriers often hop as small polarons."}}, "run_times": {"this_property": ["r²SCAN single point with band energies, 5 runs (28 atoms, 128 k-points, spin-polarised): from 26 s (bands at 36 k-points) to 3.9 min (bands at 320 k-points) on 16 vCPUs, summing to 8.7 min.", "BoltzTraP2, band interpolation and Boltzmann transport (28 atoms, 6 bands, 44 irreducible k-points): 2 s on 4 vCPUs (AMD EPYC).", "Together these used 2.3 vCPU-hours."]}}